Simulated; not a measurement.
{"material": "amorphous Al₀.₇Y₀.₃O₁.₅ on 3C-SiC", "family": "amorphous insulators on silicon, germanium and other cubic channels", "design": {"channel": "3C-SiC", "host": "Al", "guest": "Y", "share": 0.3, "nitrogen": 0}, "what": "one cell of amorphous Al₀.₇Y₀.₃O₁.₅", "formula": "Al32Y14O69", "method": "Quenched from the melt with the learned potential PET-MAD, which also gave the vibrations, and relaxed with its cell in r²SCAN (our DFT code). The gap with vibrations is from one snapshot, so its difference from the gap at rest is noisy. A gap is at Γ. It passes over one filled level for every 20 anions, and up to as many empty ones that are spread over fewer than ten atoms. Our DFT code is version 0.2.0, and VASP is version 6.6.1, in our patched build r10. PET-MAD gives forces in two ways, as the gradient of its energy and by a quicker direct prediction, which needn't agree with it. This cell was quenched with the gradient, and the glasses in the method's own check against measurements with the direct forces. The optical permittivity is from r²SCAN in VASP.", "check_against_measurements": {"summary": "This method failed its check, against internal photoemission from one group on 12 channels and photoemission from seven groups on silicon. Between channels, a change in the insulator's conduction edge over the channel's valence edge was 0.68 eV off (root mean square), where 0.5 was allowed and predicting no change gives 0.70. A change of insulator was 0.69 eV off for electrons, against 0.64, and 0.87 for holes, against 0.92. Without silica, both were about twice as far off as predicting no change. Against internal photoemission, the conduction edges of insulators other than silica lay 0.5 eV too low on silicon, on average, and 0.5 eV too high on germanium. Barriers for holes were 0.7 eV too high on average, and Al₂O₃'s and HfO₂'s on silicon 0.9 to 2.3 eV too high. Nine of the alloy channels weren't compared, SiGe among them. The channel's gap, which the barrier for electrons subtracts, is unchecked, as are the density, the permittivity and the bonds.", "properties": {}}, "caveats": ["By our own rule, a cell is partly crystallised if its cations' strongest Bragg peak is over half a perfect crystal's. Glassy ones have 0.15 to 0.4 of it, and some lie between.", "The hybrid's gaps of these glasses can miss those of real films by about 2 eV either way. Silica's is 9.9 eV against a measured 8.9 (Afanas'ev and Stesmans, 2000)."], "quench_ps": 14.1, "partly_crystallised": false, "density_g_cm3": 3.788, "optical_permittivity_zz": 3.056, "gap_ev": {"r2scan": 4.493, "hse06": 5.536, "dielectric_dependent_pbe0": 7.018, "dielectric_dependent_pbe0_with_vibrations": 6.801}, "cations": {"Al": {"anions_around": 4.594, "median_bond_angstrom": 1.793}, "Y": {"anions_around": 6.643, "median_bond_angstrom": 2.308}}, "largest_force_left_ev_angstrom": 0.05, "structure_from_learned_potential": {"lattice_angstrom": [[11.224, 0.0, 0.0], [0.0, 11.224, 0.0], [0.0, 0.0, 11.224]], "sites_fractional": [["O", 0.1763, 0.1095, 0.7698], ["Al", 0.8882, 0.4067, 0.8478], ["O", 0.135, 0.0303, 0.511], ["O", 0.0046, 0.3557, 0.4995], ["Al", 0.7653, 0.9688, 0.62], ["O", 0.4358, 0.1515, 0.2267], ["Y", 0.4414, 0.9648, 0.1688], ["Y", 0.496, 0.7716, 0.5222], ["Al", 0.9108, 0.7895, 0.0244], ["O", 0.2937, 0.3286, 0.8782], ["O", 0.0048, 0.1867, 0.6644], ["Al", 0.0801, 0.217, 0.1683], ["O", 0.1312, 0.3482, 0.0987], ["Y", 0.3204, 0.2417, 0.064], ["O", 0.6565, 0.2496, 0.124], ["Y", 0.5413, 0.6303, 0.9848], ["Al", 0.2848, 0.7538, 0.3174], ["Al", 0.0581, 0.0912, 0.3853], ["O", 0.6397, 0.787, 0.9124], ["Y", 0.1671, 0.714, 0.9722], ["O", 0.439, 0.8095, 0.331], ["O", 0.7539, 0.3333, 0.8855], ["O", 0.9792, 0.7482, 0.8921], ["O", 0.0321, 0.331, 0.862], ["O", 0.6921, 0.0925, 0.8518], ["Y", 0.1863, 0.8417, 0.575], ["O", 0.3956, 0.0627, 0.0003], ["O", 0.1408, 0.5415, 0.8801], ["Al", 0.3171, 0.5556, 0.5282], ["O", 0.7673, 0.9559, 0.464], ["O", 0.3837, 0.9281, 0.5834], ["Al", 0.8021, 0.5384, 0.103], ["O", 0.8431, 0.3547, 0.6877], ["O", 0.6207, 0.8979, 0.6485], ["O", 0.7443, 0.8997, 0.2156], ["O", 0.0501, 0.985, 0.27], ["O", 0.0956, 0.466, 0.3245], ["Al", 0.5708, 0.2259, 0.2543], ["Y", 0.2925, 0.9787, 0.8496], ["O", 0.4685, 0.343, 0.679], ["O", 0.4845, 0.5616, 0.5205], ["Al", 0.8021, 0.5222, 0.6543], ["Al", 0.1553, 0.3752, 0.4494], ["O", 0.6611, 0.4887, 0.0479], ["Al", 0.0224, 0.8299, 0.2835], ["Al", 0.5003, 0.0096, 0.6445], ["Y", 0.1701, 0.4281, 0.74], ["O", 0.5547, 0.776, 0.1282], ["O", 0.7961, 0.6969, 0.0794], ["O", 0.3019, 0.6042, 0.2699], ["O", 0.2637, 0.8722, 0.2015], ["Al", 0.0703, 0.46, 0.9992], ["O", 0.9109, 0.4744, 0.0016], ["O", 0.8375, 0.5501, 0.5047], ["Al", 0.551, 0.7163, 0.2705], ["Al", 0.5471, 0.0831, 0.9267], ["O", 0.5153, 0.6968, 0.7209], ["O", 0.3631, 0.6844, 0.9344], ["O", 0.0296, 0.8182, 0.1256], ["O", 0.1729, 0.1105, 0.106], ["Al", 0.4152, 0.4709, 0.295], ["Al", 0.3619, 0.6851, 0.7794], ["O", 0.2277, 0.265, 0.5616], ["Al", 0.0344, 0.1769, 0.8198], ["Al", 0.1464, 0.9529, 0.1262], ["O", 0.7705, 0.6851, 0.7055], ["O", 0.6076, 0.9988, 0.0537], ["O", 0.6542, 0.7341, 0.3899], ["O", 0.2576, 0.7992, 0.7569], ["Y", 0.0102, 0.6146, 0.4629], ["O", 0.8338, 0.9084, 0.7447], ["Y", 0.6726, 0.4934, 0.4135], ["O", 0.1204, 0.226, 0.3255], ["Al", 0.4365, 0.3544, 0.8341], ["Al", 0.6847, 0.8493, 0.0635], ["O", 0.134, 0.77, 0.3755], ["Y", 0.9165, 0.3437, 0.3227], ["O", 0.1189, 0.5763, 0.1015], ["O", 0.9421, 0.0963, 0.9062], ["O", 0.339, 0.5509, 0.6946], ["Al", 0.6567, 0.7786, 0.7586], ["O", 0.3208, 0.4256, 0.4234], ["Al", 0.8243, 0.0071, 0.8672], ["Al", 0.512, 0.518, 0.6798], ["O", 0.5278, 0.2585, 0.9244], ["Al", 0.9285, 0.7064, 0.7491], ["O", 0.8222, 0.9201, 0.0019], ["Al", 0.8994, 0.2611, 0.5702], ["O", 0.767, 0.3003, 0.4586], ["O", 0.1813, 0.9092, 0.9801], ["O", 0.5395, 0.5636, 0.2681], ["O", 0.0229, 0.7373, 0.6244], ["Al", 0.7688, 0.8392, 0.357], ["O", 0.9053, 0.7657, 0.3583], ["O", 0.5287, 0.347, 0.3493], ["Al", 0.1987, 0.4928, 0.2046], ["O", 0.1638, 0.5108, 0.5528], ["O", 0.5124, 0.4909, 0.8449], ["O", 0.6558, 0.4697, 0.6393], ["O", 0.3384, 0.405, 0.1755], ["Y", 0.779, 0.0856, 0.1419], ["O", 0.5461, 0.1341, 0.5656], ["O", 0.8071, 0.4881, 0.2526], ["Al", 0.6511, 0.341, 0.9988], ["O", 0.4716, 0.0413, 0.7916], ["O", 0.9181, 0.145, 0.4275], ["Al", 0.7581, 0.1288, 0.445], ["O", 0.3079, 0.7104, 0.495], ["O", 0.7785, 0.1274, 0.6103], ["O", 0.9235, 0.5411, 0.76], ["Y", 0.6711, 0.2588, 0.7175], ["O", 0.6762, 0.1251, 0.3126], ["Y", 0.4217, 0.2671, 0.505], ["Al", 0.1469, 0.1438, 0.6177], ["O", 0.9262, 0.2103, 0.1753]]}, "structure_after_r2scan": {"lattice_angstrom": [[11.483, 0.061, 0.002], [0.061, 10.929, 0.115], [0.002, 0.115, 11.222]], "sites_fractional": [["O", 0.1752, 0.109, 0.7723], ["Al", 0.8885, 0.4087, 0.8486], ["O", 0.1307, 0.0259, 0.5149], ["O", 0.0033, 0.3664, 0.4979], ["Al", 0.7697, 0.9622, 0.6211], ["O", 0.4415, 0.1488, 0.2258], ["Y", 0.4424, 0.9606, 0.167], ["Y", 0.4928, 0.7771, 0.5198], ["Al", 0.9127, 0.7917, 0.0258], ["O", 0.2996, 0.323, 0.8787], ["O", 0.0081, 0.1902, 0.664], ["Al", 0.0807, 0.217, 0.1707], ["O", 0.1332, 0.3503, 0.0995], ["Y", 0.32, 0.239, 0.0669], ["O", 0.6562, 0.2523, 0.125], ["Y", 0.5309, 0.6281, 0.9939], ["Al", 0.283, 0.754, 0.3209], ["Al", 0.0558, 0.0887, 0.388], ["O", 0.6335, 0.7821, 0.9139], ["Y", 0.1635, 0.7172, 0.9612], ["O", 0.4385, 0.8082, 0.3293], ["O", 0.7576, 0.332, 0.8859], ["O", 0.9771, 0.7527, 0.8922], ["O", 0.0322, 0.3321, 0.8627], ["O", 0.6927, 0.0867, 0.8452], ["Y", 0.1747, 0.8333, 0.5757], ["O", 0.3983, 0.0604, 0.9989], ["O", 0.1394, 0.54, 0.8749], ["Al", 0.3173, 0.5553, 0.5272], ["O", 0.7711, 0.9513, 0.4657], ["O", 0.3932, 0.9394, 0.5816], ["Al", 0.8009, 0.5382, 0.1006], ["O", 0.844, 0.3574, 0.6875], ["O", 0.6255, 0.8993, 0.6533], ["O", 0.7449, 0.8993, 0.2158], ["O", 0.0507, 0.9841, 0.2725], ["O", 0.0979, 0.4695, 0.3219], ["Al", 0.5725, 0.2242, 0.2554], ["Y", 0.2991, 0.9782, 0.8479], ["O", 0.4675, 0.3417, 0.678], ["O", 0.4811, 0.5614, 0.5191], ["Al", 0.7962, 0.5278, 0.6568], ["Al", 0.1547, 0.3753, 0.4481], ["O", 0.6641, 0.4922, 0.0423], ["Al", 0.0217, 0.8257, 0.2835], ["Al", 0.5092, 0.0139, 0.6467], ["Y", 0.1775, 0.4215, 0.7415], ["O", 0.5576, 0.7766, 0.1298], ["O", 0.7983, 0.7002, 0.0802], ["O", 0.3026, 0.6042, 0.268], ["O", 0.2636, 0.874, 0.2061], ["Al", 0.0687, 0.4617, 0.9977], ["O", 0.9123, 0.4741, 0.0046], ["O", 0.8298, 0.5547, 0.5061], ["Al", 0.5508, 0.715, 0.2726], ["Al", 0.5504, 0.0819, 0.9253], ["O", 0.5077, 0.6983, 0.7179], ["O", 0.3598, 0.6875, 0.9336], ["O", 0.0299, 0.8219, 0.1244], ["O", 0.175, 0.1113, 0.1093], ["Al", 0.4131, 0.4699, 0.2951], ["Al", 0.3601, 0.6822, 0.7789], ["O", 0.2266, 0.2623, 0.5613], ["Al", 0.0348, 0.1754, 0.8202], ["Al", 0.1486, 0.9512, 0.1268], ["O", 0.7606, 0.6912, 0.7028], ["O", 0.6094, 0.9997, 0.0535], ["O", 0.6523, 0.7321, 0.3898], ["O", 0.2549, 0.798, 0.7531], ["Y", 0.0038, 0.6067, 0.4685], ["O", 0.8486, 0.9041, 0.7429], ["Y", 0.6725, 0.4909, 0.4144], ["O", 0.1185, 0.2265, 0.3287], ["Al", 0.4391, 0.3495, 0.8334], ["Al", 0.6873, 0.8462, 0.0637], ["O", 0.1312, 0.7626, 0.3764], ["Y", 0.9175, 0.3457, 0.3209], ["O", 0.1204, 0.5806, 0.0963], ["O", 0.9401, 0.0955, 0.9038], ["O", 0.3384, 0.5487, 0.6932], ["Al", 0.6432, 0.7718, 0.7605], ["O", 0.32, 0.4235, 0.4239], ["Al", 0.8261, 0.006, 0.8637], ["Al", 0.5093, 0.5157, 0.678], ["O", 0.535, 0.2565, 0.9229], ["Al", 0.9152, 0.7229, 0.7495], ["O", 0.8194, 0.9209, 0.0005], ["Al", 0.9015, 0.2652, 0.5706], ["O", 0.7705, 0.3041, 0.4601], ["O", 0.1864, 0.9132, 0.9798], ["O", 0.537, 0.5597, 0.2638], ["O", 0.0141, 0.7385, 0.6241], ["Al", 0.7695, 0.8345, 0.3571], ["O", 0.905, 0.7606, 0.3557], ["O", 0.5254, 0.3426, 0.3527], ["Al", 0.1996, 0.4948, 0.2017], ["O", 0.1667, 0.5117, 0.5536], ["O", 0.5081, 0.4915, 0.8456], ["O", 0.6534, 0.471, 0.643], ["O", 0.338, 0.4042, 0.1752], ["Y", 0.7791, 0.0874, 0.1415], ["O", 0.5592, 0.1403, 0.567], ["O", 0.8025, 0.488, 0.2516], ["Al", 0.6532, 0.3415, 0.995], ["O", 0.4739, 0.0449, 0.7917], ["O", 0.92, 0.1471, 0.4299], ["Al", 0.7623, 0.1297, 0.4471], ["O", 0.3083, 0.7157, 0.4927], ["O", 0.7854, 0.1247, 0.6119], ["O", 0.9111, 0.5499, 0.7647], ["Y", 0.6755, 0.2598, 0.7144], ["O", 0.6823, 0.1274, 0.3148], ["Y", 0.4195, 0.2602, 0.5058], ["Al", 0.1459, 0.1408, 0.6195], ["O", 0.9296, 0.2101, 0.1757]]}, "run_times": ["r²SCAN and HSE06 on the channel's crystal in our DFT code (8 atoms): 9 s on 16 vCPUs (AMD EPYC).", "melt and quench of the insulator on the channel with PET-MAD, 10 runs (240 atoms): 453 to 1,575 s each on 16 vCPUs (AMD EPYC, Intel Xeon).", "r²SCAN relaxation of the stack in our DFT code, 10 runs (240 atoms): 89 to 199 s each on 16 vCPUs (Intel Xeon).", "melt, quench and vibrations of the glass with PET-MAD, on its energy's gradient, 6 runs (115 atoms): 2,266 to 3,329 s each on 4 vCPUs (AMD EPYC, Intel Xeon).", "r²SCAN relaxation of the glass in our DFT code, 6 runs (115 atoms): 130 to 375 s each on 16 vCPUs (Intel Xeon).", "levels of the glass in our DFT code, once with HSE06 and twice with dielectric-dependent PBE0, 6 runs (115 atoms): 246 to 623 s each on 16 vCPUs (Intel Xeon)."]}